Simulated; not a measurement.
{"material": "Ca(111) on B-ended HfB₂(0001) (aluminium diboride structure)", "family": "metal films on borides", "design": {"metal": "Ca(111)", "substrate": "HfB2(0001):B"}, "interface": "Ca(111) on B-ended HfB₂(0001) (aluminium diboride structure)", "metal_structure": "fcc", "model": "A clean film on a clean face, at 0 K. It is strained to a common cell with at least six of its atoms to a layer, and never to a smaller one or a multiple of that, even where the two lattices match, so it usually meets the face at many different sites. The work of adhesion is the work to part them, or twice the metal's surface energy if that is less. The contact angle follows from it by the Young–Dupré equation.", "method": "r²SCAN+rVV10 with PAW at 450 eV, in the DFT code. The learned potential PET-MAD searched for the face's reconstruction and the film's placing, and DFT relaxed the lowest that it found, with the ceramic's lower half held and the film's outer layers rigid. There is no dipole correction. Each material's crystal and surface energy, and an insulator's band edges, were calculated once beforehand, and aren't among this design's timed runs.", "check_against_measurements": {"summary": "The work of adhesion was compared with published wetting, mostly read at second hand (Samsonov 1973, Passerone 2006 and 2007, and others). Nearly all is of liquid drops, whose works were divided by 0.78, the median ratio of the liquids' measured tensions to the calculated surface energies. On 18 pairs, changes were 1.21 J/m² off, against 1.36 for predicting none. All 18 were calculated to wet fully, though 13 were measured at over 90°, perhaps on oxidised faces. Each value is then twice the metal's surface energy, whatever the substrate. With one disputed pair, Cu on TiB₂, the method is no better than predicting no change. The height is unchecked. Those pairs are all on TiB₂, ZrB₂ and HfB₂, so the other borides are unchecked, as are films of Sb, Bi and compounds.", "properties": {"work of adhesion": {"bar": "missed, with an error in a change of 1.21 J/m² where at most 0.45 was allowed, and 55% of signs right where 80% were needed", "least_change_taken_as_resolved": "1.3 J/m²"}}}, "known_limit": "The work to part is the strained film's, while the metal's surface energy is the unstrained one. The contact angle, the cap on the work of adhesion and any interface energy therefore mix the two, and may be biased where the strain changes the film's area by over 5%, as it does in this cell. The size of that bias wasn't calculated.", "caution": "Some of these results are doubtful; see the notes after them.", "work_of_adhesion_J_per_m2": 1.12, "work_to_part_J_per_m2": 3.67, "work_to_part_before_sides_relax_J_per_m2": 4.05, "work_to_part_by_PET_MAD_J_per_m2": 2.92, "given_back_as_sides_relax_J_per_m2": {"film": 0.27, "ceramic": 0.11}, "contact_angle_degrees": 0, "metal_surface_energy_J_per_m2": 0.56, "ceramic_surface_energy_mean_of_both_faces_J_per_m2": 4.41, "first_layer_above_highest_ceramic_atom_angstrom": 1.99, "first_layer_to_nearest_ceramic_atom": {"Ca–Hf": {"least_angstrom": 3.74, "mean_angstrom": 3.79, "film_atoms": 7, "film_atoms_near_the_least": 7, "near_means_within_angstrom": 0.35}, "Ca–B": {"least_angstrom": 2.54, "mean_angstrom": 2.57, "film_atoms": 7, "film_atoms_near_the_least": 7, "near_means_within_angstrom": 0.35}}, "in_the_top_angstrom_of_a_cell_of_the_bare_face": "2 B", "area_angstrom2": 102.0, "film_principal_strains": [0.0454, 0.0454], "angle_as_laid_between_film_shortest_in_plane_bond_and_face_shortest_repeat_degrees": 10.9, "k_mesh": [3, 3, 1], "structure_relaxed_by_PET_MAD": {"cell_angstrom": [[-9.397, 5.425, 0.0], [0.0, -10.851, 0.0], [0.0, 0.0, 31.455]], "elements": ["Hf", "Hf", "Hf", "Hf", "Hf", "Hf", "Hf", "Hf", "Hf", "Hf", "Hf", "Hf", "B", "B", "B", "B", "B", "B", "B", "B", "B", "B", "B", "B", "B", "B", "B", "B", "B", "B", "B", "B", "B", "B", "B", "B", "Hf", "Hf", "Hf", "Hf", "Hf", "Hf", "Hf", "Hf", "Hf", "Hf", "Hf", "Hf", "B", "B", "B", "B", "B", "B", "B", "B", "B", "B", "B", "B", "B", "B", "B", "B", "B", "B", "B", "B", "B", "B", "B", "B", "Hf", "Hf", "Hf", "Hf", "Hf", "Hf", "Hf", "Hf", "Hf", "Hf", "Hf", "Hf", "B", "B", "B", "B", "B", "B", "B", "B", "B", "B", "B", "B", "B", "B", "B", "B", "B", "B", "B", "B", "B", "B", "B", "B", "Ca", "Ca", "Ca", "Ca", "Ca", "Ca", "Ca", "Ca", "Ca", "Ca", "Ca", "Ca", "Ca", "Ca", "Ca", "Ca", "Ca", "Ca", "Ca", "Ca", "Ca", "Ca", "Ca", "Ca", "Ca", "Ca", "Ca", "Ca"], "positions_angstrom": [[-6.264, -5.425, 5.5], [-7.831, -2.713, 5.5], [-1.566, -8.138, 5.5], [-3.132, -5.425, 5.5], [-4.698, -2.713, 5.5], [-6.264, 0.0, 5.5], [-7.831, 2.713, 5.5], [-9.397, 0.0, 5.5], [-1.566, -2.713, 5.5], [-3.132, 0.0, 5.5], [-4.698, -8.138, 5.5], [-9.397, -5.425, 5.5], [-6.264, -3.617, 7.176], [-7.83, -0.904, 7.176], [-1.566, -6.33, 7.176], [-3.132, -3.617, 7.176], [-4.698, -0.904, 7.176], [-6.264, 1.808, 7.176], [-7.83, -6.33, 7.176], [-9.396, 1.808, 7.176], [-1.566, -0.904, 7.176], [-3.132, -9.042, 7.176], [-4.698, -6.33, 7.176], [-9.396, -3.617, 7.176], [-4.699, -4.521, 7.176], [-6.265, -1.808, 7.176], [-0.0, -7.233, 7.176], [-1.567, -4.521, 7.176], [-3.133, -1.808, 7.176], [-4.699, 0.905, 7.176], [-6.265, -7.233, 7.176], [-7.831, 0.905, 7.176], [-0.0, -1.808, 7.176], [-1.567, -9.946, 7.176], [-3.133, -7.233, 7.176], [-7.831, -4.521, 7.176], [-6.265, -5.425, 8.914], [-7.831, -2.713, 8.914], [-1.566, -8.138, 8.914], [-3.132, -5.425, 8.914], [-4.698, -2.713, 8.914], [-6.265, 0.0, 8.914], [-7.831, 2.713, 8.914], [-0.0, -5.425, 8.914], [-1.566, -2.713, 8.914], [-3.132, 0.0, 8.914], [-4.698, 2.713, 8.914], [0.0, 0.0, 8.914], [-6.256, -3.614, 10.674], [-7.824, -0.908, 10.658], [-1.569, -6.326, 10.649], [-3.138, -3.614, 10.674], [-4.697, -0.914, 10.674], [-6.261, 1.802, 10.648], [-7.826, 4.525, 10.648], [-0.005, -3.617, 10.648], [-1.57, -0.909, 10.658], [-3.132, 1.802, 10.65], [-4.697, -6.324, 10.658], [0.007, -9.042, 10.649], [-4.697, -4.513, 10.674], [-6.256, -1.813, 10.674], [0.008, -7.235, 10.649], [-1.57, -4.518, 10.658], [-3.138, -1.813, 10.674], [-4.696, 0.898, 10.658], [-6.261, 3.623, 10.648], [-7.825, 0.899, 10.649], [-0.004, -1.81, 10.649], [-1.568, 0.9, 10.648], [-3.133, -7.228, 10.649], [-7.823, -4.518, 10.658], [-6.257, -5.413, 12.43], [-7.816, -2.71, 12.43], [-1.564, -8.137, 12.372], [-3.138, -5.415, 12.431], [-4.697, -2.712, 12.506], [-6.255, -0.009, 12.43], [-7.829, 2.713, 12.368], [0.002, -5.425, 12.384], [-1.577, -2.713, 12.431], [-3.136, -0.01, 12.43], [-4.696, 2.713, 12.383], [0.003, 0.002, 12.383], [-6.297, -3.635, 14.232], [-7.856, -0.882, 14.118], [-1.547, -6.345, 14.039], [-3.096, -3.637, 14.232], [-4.694, -0.863, 14.232], [-6.269, 1.835, 14.028], [-7.847, 4.503, 14.027], [-9.369, 1.803, 14.027], [-1.531, -0.888, 14.116], [-3.123, 1.833, 14.037], [-4.7, -6.364, 14.117], [-9.416, -3.622, 14.04], [-4.697, -4.561, 14.234], [-6.295, -1.786, 14.234], [-0.022, -7.226, 14.031], [-1.533, -4.539, 14.121], [-3.093, -1.79, 14.234], [-4.694, 0.938, 14.12], [-6.268, 3.594, 14.032], [-7.845, 0.922, 14.033], [0.028, -1.802, 14.032], [-1.543, 0.922, 14.027], [-3.123, -7.259, 14.031], [-7.858, -4.536, 14.122], [-4.7, -2.71, 16.225], [-1.034, -2.732, 16.144], [-6.513, 0.478, 16.147], [-2.933, -5.859, 16.131], [-8.314, -2.668, 16.137], [-2.85, -10.444, 16.129], [-6.558, -5.879, 16.148], [-6.503, -1.214, 19.62], [-2.539, -1.955, 19.608], [-7.858, 2.7, 19.533], [-5.151, -5.0, 19.615], [-1.029, -5.798, 19.525], [-3.903, -8.818, 19.519], [-9.254, -4.392, 19.523], [-8.315, 0.367, 22.752], [-4.288, -0.408, 22.752], [-0.261, -1.183, 22.752], [-6.973, -3.508, 22.752], [-2.946, -4.284, 22.752], [-5.63, -7.384, 22.752], [-1.603, -8.159, 22.752], [-4.735, -2.733, 25.955], [-0.708, -3.508, 25.955], [-6.078, 1.142, 25.955], [-3.393, -6.609, 25.955], [-8.763, -1.958, 25.955], [-2.05, -10.484, 25.955], [-7.42, -5.834, 25.955]]}, "structure_relaxed_by_DFT": {"cell_angstrom": [[-9.397, 5.425, 0.0], [0.0, -10.851, 0.0], [0.0, 0.0, 31.455]], "elements": ["Hf", "Hf", "Hf", "Hf", "Hf", "Hf", "Hf", "Hf", "Hf", "Hf", "Hf", "Hf", "B", "B", "B", "B", "B", "B", "B", "B", "B", "B", "B", "B", "B", "B", "B", "B", "B", "B", "B", "B", "B", "B", "B", "B", "Hf", "Hf", "Hf", "Hf", "Hf", "Hf", "Hf", "Hf", "Hf", "Hf", "Hf", "Hf", "B", "B", "B", "B", "B", "B", "B", "B", "B", "B", "B", "B", "B", "B", "B", "B", "B", "B", "B", "B", "B", "B", "B", "B", "Hf", "Hf", "Hf", "Hf", "Hf", "Hf", "Hf", "Hf", "Hf", "Hf", "Hf", "Hf", "B", "B", "B", "B", "B", "B", "B", "B", "B", "B", "B", "B", "B", "B", "B", "B", "B", "B", "B", "B", "B", "B", "B", "B", "Ca", "Ca", "Ca", "Ca", "Ca", "Ca", "Ca", "Ca", "Ca", "Ca", "Ca", "Ca", "Ca", "Ca", "Ca", "Ca", "Ca", "Ca", "Ca", "Ca", "Ca", "Ca", "Ca", "Ca", "Ca", "Ca", "Ca", "Ca"], "positions_angstrom": [[-6.264, -5.425, 5.5], [-7.831, -2.713, 5.5], [-1.566, -8.138, 5.5], [-3.132, -5.425, 5.5], [-4.698, -2.713, 5.5], [-6.264, 0.0, 5.5], [-7.831, 2.713, 5.5], [-9.397, 0.0, 5.5], [-1.566, -2.713, 5.5], [-3.132, 0.0, 5.5], [-4.698, -8.138, 5.5], [-9.397, -5.425, 5.5], [-6.264, -3.617, 7.176], [-7.83, -0.904, 7.176], [-1.566, -6.33, 7.176], [-3.132, -3.617, 7.176], [-4.698, -0.904, 7.176], [-6.264, 1.808, 7.176], [-7.83, -6.33, 7.176], [-9.396, 1.808, 7.176], [-1.566, -0.904, 7.176], [-3.132, -9.042, 7.176], [-4.698, -6.33, 7.176], [-9.396, -3.617, 7.176], [-4.699, -4.521, 7.176], [-6.265, -1.808, 7.176], [-0.0, -7.233, 7.176], [-1.567, -4.521, 7.176], [-3.133, -1.808, 7.176], [-4.699, 0.905, 7.176], [-6.265, -7.233, 7.176], [-7.831, 0.905, 7.176], [-0.0, -1.808, 7.176], [-1.567, -9.946, 7.176], [-3.133, -7.233, 7.176], [-7.831, -4.521, 7.176], [-6.265, -5.425, 8.914], [-7.831, -2.713, 8.914], [-1.566, -8.138, 8.914], [-3.132, -5.425, 8.914], [-4.698, -2.713, 8.914], [-6.265, 0.0, 8.914], [-7.831, 2.713, 8.914], [0.0, -5.425, 8.914], [-1.566, -2.713, 8.914], [-3.132, 0.0, 8.914], [-4.698, 2.713, 8.914], [0.0, 0.0, 8.914], [-6.26, -3.613, 10.66], [-7.826, -0.908, 10.652], [-1.569, -6.327, 10.645], [-3.139, -3.614, 10.66], [-4.699, -0.912, 10.66], [-6.263, 1.805, 10.643], [-7.83, 4.524, 10.643], [-0.005, -3.617, 10.644], [-1.573, -0.908, 10.652], [-3.134, 1.805, 10.645], [-4.699, -6.323, 10.652], [0.003, -9.042, 10.645], [-4.699, -4.514, 10.66], [-6.259, -1.812, 10.66], [0.003, -7.234, 10.644], [-1.573, -4.518, 10.652], [-3.139, -1.812, 10.66], [-4.699, 0.897, 10.652], [-6.264, 3.62, 10.644], [-7.829, 0.901, 10.644], [-0.005, -1.809, 10.644], [-1.569, 0.901, 10.644], [-3.134, -7.231, 10.644], [-7.826, -4.518, 10.652], [-6.26, -5.413, 12.398], [-7.818, -2.712, 12.4], [-1.567, -8.139, 12.365], [-3.142, -5.414, 12.4], [-4.7, -2.714, 12.461], [-6.257, -0.013, 12.399], [-7.832, 2.712, 12.359], [-0.002, -5.426, 12.365], [-1.582, -2.715, 12.399], [-3.139, -0.014, 12.4], [-4.699, 2.712, 12.364], [-0.001, -0.0, 12.365], [-6.298, -3.633, 14.18], [-7.855, -0.885, 14.089], [-1.554, -6.342, 14.025], [-3.104, -3.638, 14.18], [-4.697, -0.87, 14.18], [-6.269, 1.828, 14.009], [-7.848, 4.508, 14.009], [-9.379, 1.8, 14.011], [-1.539, -0.894, 14.09], [-3.13, 1.825, 14.025], [-4.705, -6.36, 14.09], [-9.415, -3.624, 14.024], [-4.703, -4.557, 14.181], [-6.296, -1.79, 14.181], [-0.019, -7.227, 14.013], [-1.544, -4.539, 14.094], [-3.102, -1.793, 14.181], [-4.696, 0.933, 14.093], [-6.27, 3.598, 14.016], [-7.845, 0.917, 14.016], [0.017, -1.804, 14.017], [-1.552, 0.916, 14.015], [-3.131, -7.254, 14.014], [-7.859, -4.534, 14.093], [-4.701, -2.714, 16.203], [-1.021, -2.753, 16.166], [-6.505, 0.496, 16.166], [-2.934, -5.888, 16.155], [-8.333, -2.657, 16.155], [-2.836, -10.446, 16.158], [-6.578, -5.885, 16.166], [-6.49, -1.236, 19.595], [-2.552, -1.935, 19.598], [-7.858, 2.702, 19.558], [-5.127, -4.998, 19.599], [-1.038, -5.802, 19.534], [-3.906, -8.84, 19.526], [-9.238, -4.378, 19.527], [-8.311, 0.371, 22.717], [-4.284, -0.404, 22.717], [-0.257, -1.179, 22.717], [-6.969, -3.504, 22.717], [-2.942, -4.28, 22.717], [-5.626, -7.38, 22.717], [-1.599, -8.155, 22.717], [-4.732, -2.729, 25.92], [-0.704, -3.504, 25.92], [-6.074, 1.146, 25.92], [-3.389, -6.605, 25.92], [-8.759, -1.954, 25.92], [-2.047, -10.48, 25.92], [-7.416, -5.83, 25.92]]}, "work_of_adhesion_is_capped": "The calculated work to part is larger than the metal's own work of cohesion, so the work of adhesion is the latter. The work to part is the interface's, and a margin of under about 0.1 J/m² doesn't settle which would break first.", "notes_on_the_results": {"warnings": ["The first layer's atoms have moved sideways against one another by 0.8 Å in rms, so that layer has turned or rearranged under the rest of the film, and the results are for that structure. In PET-MAD this placing takes 2.92 J/m² to part, against a median of 2.92 for all 16."]}, "run_times": ["search of a film's placings with PET-MAD (136 atoms): 97 s on 16 vCPUs (AMD EPYC).", "r²SCAN+rVV10 relaxation of a slab, 5 runs (28 to 136 atoms): 38 to 744 s each on 16 vCPUs (AMD EPYC, Intel Xeon)."]}